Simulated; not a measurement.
{"formula": "Ni5Pt6As", "space_group": "Immm", "property": "plasma frequency and Fermi velocity", "method": {"name": "r²SCAN", "program": "The DFT code and BoltzTraP2 26.3.1", "known_error": "In our tests on 28 metals, its plasma frequencies missed the measured ones by 13% in the median and were mostly too high, most of all in the magnets Fe and FeSn, at 1.7 and 2.6 times the measured."}, "notes": ["BoltzTraP2 interpolated the bands from 4246 irreducible k-points. The sums over the Fermi surface are at 300 K, without spin–orbit coupling. The plasma frequency is Drude's, unscreened. All electrons are taken to have one mean free path λ, which isn't calculated. Correlations that make electrons heavier are left out.", "These are the figures of the magnetic order that is given, and can change much with that order.", "The remaining notes are on the crystal's structure and ground state.", "r²SCAN can give a metal moments that are too large, or that the real one lacks, and can choose the wrong order."], "structure": {"cell": {"a": 3.897, "b": 7.153, "c": 11.628}, "sites": [["Ni", "2a", 0, 0, 0], ["Ni", "4i", 0, 0, 0.3247], ["Ni", "4j", 0.5, 0, 0.1653], ["Pt", "4h", 0, 0.2552, 0.5], ["Pt", "8l", 0, 0.2528, 0.1675], ["As", "2d", 0.5, 0, 0.5]], "relaxed_in": "r²SCAN", "starting_structure": "a calculated one from the Alexandria database"}, "values": {"plasma_frequency_eV": 3.98, "rms_fermi_velocity_1e5_m_per_s": 3.06, "resistivity_times_mean_free_path_1e-16_ohm_m2": 12.6, "lowest_plasma_frequency_eV": 3.69, "highest_plasma_frequency_eV": 4.43, "resistivity_times_mean_free_path_along_best_axis_1e-16_ohm_m2": 11.7, "resistivity_times_mean_free_path_along_worst_axis_1e-16_ohm_m2": 13.8, "spin_polarisation_of_current_percent": 53}, "ground_state": {"method": "r²SCAN", "program": "dft", "energy_above_hull_meV_per_atom": 77, "magnetic_order": "ferromagnetic"}, "notes_on_the_results": {"notes": ["The plasma frequency is 4.43 eV along b, 3.79 along a and 3.69 along c, with a root mean square of 3.98.", "The resistivity times λ is 11.7 × 10⁻¹⁶ Ω m² along b, 12.5 along a and 13.8 along c, with a harmonic mean of 12.6.", "The mean plasma frequency is 3.49 eV for the majority spin and 1.93 eV for the minority spin, which add in squares. In these sums the two spins have 0.15 and 0.72 states per eV and atom, with root-mean-square velocities of 6.43 and 1.63 × 10⁵ m/s. With one relaxation time, the current's spin polarisation is 53%, in favour of the majority spin."]}, "run_times": {"this_property": ["r²SCAN single point with band energies, 24 runs (12 atoms, 640 k-points, spin-polarised): from 68 s (bands at 354 k-points) to 3.0 min (bands at 320 k-points) on 16 vCPUs (Intel Xeon), summing to 44 min.", "BoltzTraP2, band interpolation and Boltzmann transport, 4 runs (12 atoms): from 18 s (19 bands, 78 irreducible k-points) to 45 s (21 bands, 1,513 irreducible k-points) on 4 vCPUs (Intel Xeon), summing to 1.9 min.", "BoltzTraP2, band interpolation and Boltzmann transport (12 atoms, 21 bands, 4,246 irreducible k-points): 1.9 min on 32 vCPUs (AMD EPYC).", "Together these used 13 vCPU-hours."]}}